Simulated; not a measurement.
{"formula": "CuInS2", "space_group": "I-42d", "property": "relaxed structure and ground state", "method": {"name": "optB88-vdW", "program": "VASP 6.6.1", "in_general": "The crystal is relaxed with density functional theory in VASP, a plane-wave PAW code, using optB88-vdW, a nonlocal van der Waals functional, with spin. DFT starts from a learned potential's guess (PET-MAD or PET-OMat) where that lies near the starting structure, and from the starting structure too where the guess goes far. A few collinear magnetic orders are tried wherever a moment survives, and the relaxation keeps the starting symmetry unless such an order lowers it. All this is at 0 K, for perfectly ordered crystals, without zero-point energy, spin–orbit coupling or a Hubbard U. VASP gives the energies, forces and stresses, and our own optimiser moves the atoms and the cell, with the stress corrected for the finite cutoff."}, "values": {"volume_Å3_per_atom": 21.8, "density_g_per_cm3": 4.62, "formation_energy_eV_per_atom": -0.546, "band_gap_eV": 0.0, "magnetic_order": "none"}, "structure": {"cell": {"a": 5.572, "c": 11.234}, "sites": [["Cu", "4a", 0, 0, 0], ["In", "4b", 0, 0, 0.5], ["S", "8d", 0.2203, 0.25, 0.125]], "relaxed_in": "optB88-vdW", "starting_structure": "a measured one from the Crystallography Open Database", "before_relaxation": {"space_group": "I-42d", "cell": {"a": 5.523, "c": 11.12}, "sites": [["Cu", "4a", 0, 0, 0], ["In", "4b", 0, 0, 0.5], ["S", "8d", 0.214, 0.25, 0.125]]}}, "measured": ["Measured at an unlisted temperature: a = 5.523 Å and c = 11.120 Å (Brandt et al., Solid State Communications, 1973; COD 9009929). The relaxed volume is 2.8% larger. In the measured cell, the relaxed fractional coordinates put every atom within 0.04 Å of its measured place."], "notes_on_the_results": {"notes": ["Relaxed CuInS₂: space group I-42d, 8 atoms in the primitive cell, 21.80 Å³ per atom, 4.62 g/cm³", "Neighbours: Cu has 4 S at 2.33 Å [CuS₄ tetrahedron]. In has 4 S at 2.52 Å [InS₄ tetrahedron]. S has 2 Cu at 2.33 Å and 2 In at 2.52 Å. The shortest Cu–In distance is 3.94 Å, Cu–Cu 3.96 Å and In–In 3.96 Å.", "Formation energy: −0.546 eV per atom, from fcc Cu (space group Fm-3m), tetragonal In (space group I4/mmm) and orthorhombic S₈ (space group Fddd).", "Magnetism: no moments. No lower state came from starting with parallel spins.", "Band gap (optB88-vdW): none, or under 0.05 eV, as the valence and conduction bands touch or nearly do. They are at most 0.01 eV apart, and the search goes no further. The density of states at the Fermi level, averaged over about 0.1 eV, is under 0.02 per eV per atom."]}, "run_times": {"this_calculation": ["VASP, optB88-vdW single point, 4 runs (8 atoms): from 41 s (147 k-points, light settings) to 67 s (245 k-points) on 16 vCPUs, summing to 3.5 min.", "The learned potential PET-OMat, finite-difference Hessian to precondition DFT's relaxation (8 atoms): 10 s on 4 vCPUs (AMD EPYC).", "VASP, optB88-vdW relaxation (8 atoms, 147 k-points, 3 steps): 2.0 min on 16 vCPUs (AMD EPYC).", "VASP, optB88-vdW single point with band energies (8 atoms, 245 k-points, bands at 295 k-points): 3.8 min on 16 vCPUs (AMD EPYC).", "Together these used 2.5 vCPU-hours."]}}